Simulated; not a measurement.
{"formula": "Ca3Ga3NbSi2O14", "space_group": "P321", "property": "quasiparticle band gap", "method": {"name": "G₀W₀ from r²SCAN, without phonons or spin–orbit coupling, but for the values that name the coupling", "program": "dft", "known_error": "In our tests on 47 oxides of early transition metals, G₀W₀ from r²SCAN was nearly always too wide: by 0.3 eV on average against ten band gaps, and by 1.2 against 37 edges of absorption. With Ti, V or Cr that is probably partly because our basis is incomplete."}, "notes": ["For the gap with spin–orbit coupling, each band edge is moved as the coupling moves it in r²SCAN.", "Excitons absorb light below this gap: by some tens of meV in a covalent semiconductor, by up to several tenths of an eV in an oxide, and by 1 to 4 eV where molecular ions or separate groups, such as NO₂⁻ or VO₄³⁻, hold them.", "The DFT code gives the quasiparticle levels, and our own scripts extrapolate them in plane waves and k-points and interpolate them onto a denser mesh of k-points.", "Coordinates of k are in the reciprocal axes of the conventional cell."], "caution": "Some of these results are doubtful; see the notes after them.", "values": {"band_gap_eV": 6.22, "gap_type": "indirect, but nearly direct", "valence_top_at": "K", "conduction_bottom_at": "Γ", "least_direct_gap_eV": 6.27, "least_direct_gap_at": "Γ", "numerical_error_eV": 0.07, "quasiparticle_weight_at_valence_top": 0.77, "quasiparticle_weight_at_conduction_bottom": 0.81, "gap_between_the_same_states_in_r²SCAN_eV": 4.26, "gap_between_the_same_states_with_bare_exchange_eV": 15.2, "band_gap_with_spin_orbit_eV": 6.21, "least_direct_gap_with_spin_orbit_eV": 6.27}, "structure": {"cell": {"a": 8.097, "c": 4.98}, "sites": [["Ca", "3e", 0.4236, 0, 0], ["Ga", "3f", 0.7455, 0, 0.5], ["Nb", "1a", 0, 0, 0], ["Si", "2d", "1/3", "2/3", 0.4488], ["O", "2d", "1/3", "2/3", 0.7695], ["O", "6g", 0.0833, 0.225, 0.763], ["O", "6g", 0.1553, 0.6792, 0.3097]], "relaxed_in": "r²SCAN", "starting_structure": "a calculated one from the Materials Project"}, "ground_state": {"method": "r²SCAN", "program": "dft", "energy_above_hull_meV_per_atom": 10, "band_gap_eV": 4.22, "magnetic_order": "none"}, "notes_on_the_results": {"notes": ["Those differ slightly, which adds to the error of any difference between the runs, and can by itself fail a check.", "Other k-points, in another valley or along a flat band, lie so near an edge in energy that whether the gap is direct is too close to tell. Taken at face value, the valence band is 0.03 eV lower at M than at K.", "In r²SCAN the valence-band top is at a point near k = (0, 0, 0.33), where G₀W₀'s band is too near its own top to tell which is higher.", "On 18 k-points, with the screening and the empty bands cut off at 100 eV, G₀W₀'s gap is an unconverged 6.01 eV. Extrapolating the mesh, from 9 and 18 points, changes that by −0.02 eV. Extrapolating the basis, by runs with harder PAW files and cutoffs of up to 260 eV on a coarser mesh, and by a remainder that is fitted to higher cutoffs in small cells, changes it by +0.23 eV. The numerical error is about ±0.07 eV, mostly from the basis.", "Spin–orbit coupling changes r²SCAN's gap by under 0.02 eV."]}, "run_times": {"this_property": ["G₀W₀@r²SCAN quasiparticle energies with their ground state, 2 runs (23 atoms, 729 bands, 100 eV screening cutoff): 17 s (2 k-points) and 91 s (9 k-points) on 4 vCPUs (Intel Xeon).", "G₀W₀@r²SCAN quasiparticle energies with their ground state (23 atoms, 18 k-points, 729 bands, 100 eV screening cutoff): 53 s on 16 vCPUs (Intel Xeon).", "G₀W₀@r²SCAN quasiparticle energies with their ground state (23 atoms, 2 k-points, 790 bands, 105 eV screening cutoff): 3.2 min on 4 vCPUs (Intel Xeon).", "G₀W₀@r²SCAN quasiparticle energies with their ground state, 2 runs (23 atoms, 2 k-points): 3.7 min (1,460 bands, 165 eV screening cutoff) and 13 min (2,790 bands, 260 eV screening cutoff) on 16 vCPUs (Intel Xeon).", "r²SCAN single point with band energies, 2 runs (23 atoms, 36 k-points): 19 s (bands at 2 k-points) and 21 s (bands at 5 k-points) on 4 vCPUs (Intel Xeon).", "r²SCAN+SOC single point with band energies (23 atoms, 36 k-points, with a search for the band edges over many further k-points): 44 s on 16 vCPUs (Intel Xeon).", "Together these used 5.3 vCPU-hours."]}}